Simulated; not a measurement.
{"formula": "C15H12F2N4O", "space_group": "P-1", "property": "effective masses", "method": {"name": "r²SCAN+rVV10 without spin–orbit coupling or phonons, as the bare bands' conductivity masses, averaged over each edge's carriers at 300 K", "program": "The DFT code and BoltzTraP2 26.3.1"}, "notes": ["A carrier's mass is the harmonic mean over directions.", "The distance to the next band is the least at one k-point, among the states within 0.1 eV of the edge.", "Values are capped at 50 mₑ. A heavier mass is only rough, and the interpolation's noise can make it far too light.", "Coordinates of k are in the reciprocal axes of the conventional cell.", "The remaining notes are on the crystal's structure and ground state.", "In a crystal of molecules, the gap in r²SCAN+rVV10 was typically 35 to 45% narrower than by G₀W₀ in our tests."], "values": {"electron_mass_mₑ": 4.0, "electron_masses_by_direction_mₑ": {"at 19° from [11−1]": 1.9, "at 12° from a": 5.9, "at 17° from [1−1−1]": 17}, "electron_density_of_states_mass_mₑ": 4.6, "effective_density_of_conduction_states_at_300_K_per_cm3": 2.5e+20, "conduction_bottom_at": "zone-boundary point k = (0, 0, 0.5)", "distance_to_the_next_conduction_band_eV": 0.0, "hole_mass_mₑ": 3.9, "hole_masses_by_direction_mₑ": {"at 14° from the normal to the ab plane": 1.4, "at 3° from the normal to the ac plane": 32, "at 13° from a": "over 50"}, "hole_density_of_states_mass_mₑ": 7.5, "effective_density_of_valence_states_at_300_K_per_cm3": 5.2e+20, "valence_top_at": "zone-boundary point k = (0, 0.5, 0)", "distance_to_the_next_valence_band_eV": 0.06}, "structure": {"cell": {"a": 5.966, "b": 7.512, "c": 14.754, "alpha": 90.32, "beta": 79.39, "gamma": 88.13}, "sites": [["C", "2i", 0.0007, 0.4158, 0.3408], ["C", "2i", 0.053, 0.4289, 0.7974], ["C", "2i", 0.0843, 0.4706, 0.2506], ["C", "2i", 0.152, 0.3108, 0.3875], ["C", "2i", 0.2031, 0.0725, 0.5862], ["C", "2i", 0.2227, 0.5347, 0.617], ["C", "2i", 0.2395, 0.0955, 0.1007], ["C", "2i", 0.2746, 0.3781, 0.7561], ["C", "2i", 0.2896, 0.9803, 0.2536], ["C", "2i", 0.3236, 0.1951, 0.0249], ["C", "2i", 0.3514, 0.4313, 0.6663], ["C", "2i", 0.3329, 0.7522, 0.9204], ["C", "2i", 0.3747, 0.0714, 0.1682], ["C", "2i", 0.4095, 0.8544, 0.8433], ["C", "2i", 0.466, 0.7266, 0.9876], ["H", "2i", -0.0119, 0.3872, 0.8671], ["H", "2i", 0.1264, 0.8273, 0.3969], ["H", "2i", 0.0745, 0.0358, 0.1076], ["H", "2i", 0.168, 0.6923, 0.9284], ["H", "2i", 0.258, 0.4327, 0.2185], ["H", "2i", 0.2904, 0.5733, 0.547], ["H", "2i", 0.3264, 0.2863, 0.3501], ["H", "2i", 0.3058, 0.8744, 0.7906], ["H", "2i", 0.3831, 0.2973, 0.792], ["H", "2i", 0.4043, 0.1132, 0.4602], ["H", "2i", 0.4138, 0.9362, 0.2954], ["H", "2i", 0.4092, 0.6498, 0.049], ["O", "2i", 0.3491, 0.979, 0.6147], ["N", "2i", 0.0109, 0.8921, 0.3649], ["N", "2i", 0.0736, 0.9704, 0.2823], ["N", "2i", 0.0878, 0.2473, 0.4684], ["N", "2i", 0.2497, 0.1493, 0.5015], ["F", "2i", 0.1955, 0.2172, 0.9586], ["F", "2i", 0.4355, 0.6242, 0.3761]], "relaxed_in": "r²SCAN+rVV10", "starting_structure": "a measured one from the Crystallography Open Database"}, "ground_state": {"method": "r²SCAN+rVV10", "program": "dft", "energy_above_hull_meV_per_atom": 326, "magnetic_order": "none"}, "notes_on_the_results": {"notes": ["Holes, whose edge lies at the zone-boundary point k = (0, 0.5, 0): 1.37 mₑ at 14° from the normal to the ab plane, 31.8 at 3° from the normal to the ac plane and 86 at 13° from a, with a harmonic mean of 3.88. Their density-of-states mass, with all bands and valleys, is 7.53 mₑ. At the edge's own wavevector, the next band lies 0.29 eV lower. Among the states within 0.1 eV of the edge, that vertical distance falls to about 0.06 eV.", "The remaining notes are on the crystal's structure and ground state.", "Its volume ends 8% smaller than in the measured structure from which it began. The calculation leaves out thermal and zero-point expansion."], "on_the_method": {"known_error": "We have no test on crystals of molecules or on bands as narrow as its electrons' and holes', whose masses depend strongly on the functional, and whose real carriers often hop as small polarons."}}, "run_times": {"this_property": ["r²SCAN+rVV10 single point with band energies, 5 runs (68 atoms, 16 k-points): from 38 s (bands at 43 k-points) to 2.9 min (bands at 320 k-points) on 16 vCPUs (Intel Xeon), summing to 8.6 min.", "BoltzTraP2, band interpolation and Boltzmann transport (68 atoms, 7 bands, 566 irreducible k-points): 6 s on 4 vCPUs (AMD EPYC).", "Together these used 2.3 vCPU-hours."]}}